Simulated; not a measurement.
{"formula": "C22H24CuN6O10", "space_group": "P-1", "property": "band gap", "method": {"name": "HSE06, without phonons or spin–orbit coupling", "program": "dft", "known_error": "In our tests on nine magnetic oxides of copper, HSE06's gap was always wider than the measured one, by 1.4 eV on average."}, "notes": ["The least direct gap is taken within one spin.", "HSE06's band edges were sought on its k-mesh, at points where the ground state's bands lie at or near their edges, and where its own levels pointed to a narrower gap. So a place that symmetry doesn't fix is usually taken from those bands, and is only rough.", "Excitations within a partly filled d shell can absorb light far below this gap.", "Coordinates of k are in the reciprocal axes of the conventional cell.", "The remaining notes are on the crystal's structure and ground state.", "r²SCAN binds monovalent Cu in oxides too weakly against divalent Cu and the metal, by about 0.1 eV for each Cu atom in our test against measurement. So it makes Cu₂O unstable against CuO and Cu, though the real one is stable.", "r²SCAN+rVV10 can choose the wrong magnetic order, or give one to a crystal that really has none."], "caution": "The crystal's structure or ground state is in some doubt; see the notes after the results.", "values": {"band_gap_eV": 4.1, "gap_type": "indirect, but nearly direct", "valence_top_at": "zone-boundary point k = (0.5, 0, −0.5)", "conduction_bottom_at": "near k = (0.33, 0.42, −0.5)", "least_direct_gap_eV": 4.12, "least_direct_gap_at": "zone-boundary point k = (0.5, −0.5, 0)", "sizes_of_the_largest_moments_within_atomic_spheres_μB": {"Cu": 0.75}}, "structure": {"cell": {"a": 6.942, "b": 8.11, "c": 10.797, "alpha": 90.95, "beta": 94.06, "gamma": 103.02}, "sites": [["N", "2i", 0.0167, 0.3498, 0.2904], ["N", "2i", 0.1834, 0.8667, 0.0694], ["N", "2i", 0.206, 0.5667, 0.3874], ["H", "2i", 0.0364, 0.7723, 0.7483], ["H", "2i", 0.027, 0.634, 1.0034], ["H", "2i", 0.0779, 0.8285, 0.4803], ["H", "2i", 0.0395, 0.8702, 0.3214], ["H", "2i", 0.162, 0.2295, 0.5962], ["H", "2i", 0.2454, 0.5554, 0.7389], ["H", "2i", 0.3133, 0.3417, 0.3571], ["H", "2i", 0.3007, 0.4874, 0.0739], ["H", "2i", 0.3289, 0.6467, 0.4362], ["H", "2i", 0.4302, 0.1318, 0.5438], ["H", "2i", 0.3918, 0.3375, 0.8178], ["H", "2i", 0.4526, 0.8416, 0.5741], ["Cu", "1a", 0, 0, 0], ["C", "2i", -0.0055, 0.7785, 0.393], ["C", "2i", 0.0275, 0.6097, 0.3591], ["C", "2i", 0.0927, 0.5291, 0.7021], ["C", "2i", 0.1651, 0.7009, 0.0517], ["C", "2i", 0.1968, 0.4097, 0.345], ["C", "2i", 0.3164, 0.6224, 0.0902], ["C", "2i", 0.3126, 0.0033, 0.7552], ["C", "2i", 0.3493, 0.9631, 0.1269], ["C", "2i", 0.3553, 0.1505, 0.1293], ["C", "2i", 0.4873, 0.7202, 0.1515], ["C", "2i", 0.5048, 0.8933, 0.1728], ["O", "2i", 0.158, 0.9594, 0.811], ["O", "2i", 0.2061, 0.1911, 0.0707], ["O", "2i", 0.3245, 0.9767, 0.6412], ["O", "2i", 0.4879, 0.2194, 0.4865], ["O", "2i", 0.4981, 0.2508, 0.183]], "relaxed_in": "r²SCAN+rVV10", "starting_structure": "a measured one from the Crystallography Open Database"}, "ground_state": {"method": "r²SCAN+rVV10", "program": "dft", "energy_above_hull_meV_per_atom": 180, "band_gap_eV": 1.9, "magnetic_order": "ferromagnetic", "kind_of_order_is_decided_in_this_method": false}, "notes_on_the_results": {"notes": ["Both edges belong to the majority spin.", "The remaining notes are on the crystal's structure and ground state.", "The magnetic order is undecided, since the lowest states are too close to rank with confidence."]}, "run_times": {"this_property": ["HSE06 single point with band energies (63 atoms, 12 k-points, bands at 6 k-points, spin-polarised): 94 s on 16 vCPUs (AMD EPYC)."]}}